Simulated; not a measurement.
{"formula": "Sr7GeN6", "space_group": "Pbcn", "property": "surface energy and band edges", "of": {"face": "(1 0 1)", "termination": "Sr, with Sr at 0.68 Å and SrN at 1.26 Å beneath it as cut"}, "method": {"name": "r²SCAN on a slab", "program": "dft"}, "notes": ["The cut isn't flat, but goes round some atoms.", "The cut breaks 20.3 Sr–N (2.48 to 3.17 Å) bonds per nm², for the two new faces together.", "The slab is bare and stoichiometric. A learned potential (PET-OMat) chose its cut and starting positions, from which r²SCAN relaxed it, with its middle held.", "The remaining notes are on the crystal's structure and ground state.", "The gap in r²SCAN is typically 20 to 30% too narrow, by our tests."], "caution": "Some of these results are doubtful; see the notes after them.", "values": {"surface_energy_J_per_m2": null, "ionisation_energy_eV": null, "electron_affinity_eV": null}, "structure": {"cell": {"a": 11.555, "b": 6.565, "c": 13.832}, "sites": [["Sr", "4c", 0, 0.0624, 0.25], ["Sr", "8d", 0.0383, 0.2367, 0.5211], ["Sr", "8d", 0.205, 0.3914, 0.1228], ["Sr", "8d", 0.2253, 0.3555, 0.8741], ["Ge", "4c", 0, 0.5725, 0.25], ["N", "8d", 0.0448, 0.4043, 0.3559], ["N", "8d", 0.1264, 0.2572, 0.7091], ["N", "8d", 0.1661, 0.0945, 0.9975]], "relaxed_in": "r²SCAN", "starting_structure": "a measured one from the Crystallography Open Database", "slab": {"atoms": 168, "thickness_A": 26.6, "surface_cell": {"a": 6.57, "b": 18.02, "gamma": 90.0}}}, "ground_state": {"method": "r²SCAN", "program": "dft", "energy_above_hull_meV_per_atom": 0, "magnetic_order": "none"}, "notes_on_the_results": {"notes": ["More than 3.5 Å below the face, neighbouring atoms move 0.5 Å against each other as the slab relaxes, so it may no longer be a piece of this crystal. So its figures are unreliable, and none is given as a value."], "on_the_method": {"known_error": "None applies, since it gives no value."}}, "run_times": {"this_property": ["The learned potential PET-OMat, first guess at the structure, which DFT may not use (56 atoms): 8 s on 4 vCPUs (Intel Xeon).", "The learned potential PET-OMat, screening and relaxations of candidate slabs, 5 runs: from 2.7 min (at most 128 atoms, 1 face) to 11 min (at most 128 atoms, 9 faces) on 16 vCPUs (AMD EPYC), summing to 28 min.", "r²SCAN relaxation in a fixed cell (56 atoms, 6 k-points, cell with vacuum, 6 steps): 82 s on 4 vCPUs (AMD EPYC).", "r²SCAN relaxation in a fixed cell, 10 runs (cell with vacuum): from 48 s (112 atoms, 3 k-points, 7 steps) to 11 min (280 atoms, 4 k-points, 7 steps) on 16 vCPUs, summing to 39 min.", "r²SCAN relaxation in a fixed cell (168 atoms, 2 k-points, cell with vacuum, 11 steps): 11 s on one H100 GPU.", "r²SCAN single point, 4 runs (56 atoms): from 57 s (40 k-points) to 99 s (15 k-points, cell with vacuum) on 4 vCPUs, summing to 5.3 min.", "r²SCAN single point, 19 runs: from 19 s (56 atoms, 6 k-points, cell with vacuum) to 11 min (280 atoms, 6 k-points, cell with vacuum) on 16 vCPUs, summing to 54 min.", "r²SCAN single point, 2 runs: 7 s (168 atoms, 6 k-points, cell with vacuum) and 9 s (56 atoms, 225 k-points) on one H100 GPU.", "r²SCAN single point with band energies, 5 runs (cell with vacuum): from 4.1 min (112 atoms, 15 k-points, bands at 14 k-points) to 14 min (280 atoms, 6 k-points, bands at 10 k-points) on 16 vCPUs (AMD EPYC), summing to 37 min.", "r²SCAN single point with band energies (56 atoms, 8 k-points, bands at 1 k-point): 38 s on 4 vCPUs (AMD EPYC).", "HSE06 single point with band energies (56 atoms, 6 k-points, bands at 1 k-point): 34 s on 32 vCPUs (AMD EPYC).", "HSE06 single point, 4 runs (cell with vacuum): from 2.6 min (56 atoms, 6 k-points) to 13 min (168 atoms, 2 k-points) on 16 vCPUs (AMD EPYC), summing to 23 min.", "Together these used 49 vCPU-hours and 27 s of an H100.", "These runs were for 8 cuts of its faces together."]}}